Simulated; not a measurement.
{"formula": "Rb2HgPaCl6", "space_group": "R3", "property": "magnetic ground state among collinear orders", "method": {"name": "r²SCAN+rVV10", "program": "dft", "known_error": "On compounds of Ce, Yb and the actinides in our tests, it told rightly whether a magnet has a net moment or is an antiferromagnet in 29 of 41, and gave moments to 30 of 43 that have no magnetic order. Its competing phases and elements may have used any of our builds. Put on one zero, their energies agreed within 0.13 meV per atom in nine of ten, but about one magnetic run in fifty ended in another state."}, "notes": ["The moments are spins alone, and a site's is that within a sphere whose radius is about 0.4 of its atom's shortest bond.", "The values with spin–orbit coupling rest on a further run, with no atom moved and the spins started along c. All the others leave it out.", "Few compounds of Pa have been made, so a missing competing phase is likelier than usual.", "A partly filled 5f shell has several states in r²SCAN, and a calculation can end in one that is up to 0.1 eV per atom above the lowest, with another gap and another ranking of the magnetic orders.", "The moments on protactinium are the spins alone, without the orbital moment, which opposes the spin and is usually as large or larger. The real moments on protactinium, and their order, may be quite different, or they may vanish.", "r²SCAN puts the filled 5f levels of protactinium too high and the empty ones too low, so the real gap may be much wider than r²SCAN's, as it was by 1.5 to 2 eV in our tests of three dioxides.", "With spin–orbit coupling a gap in r²SCAN+rVV10 is usually too narrow, so it needn't be nearer the real one than the gap without."], "caution": "Some of these results are doubtful; see the notes after them.", "values": {"magnetic_order": "ferromagnetic", "kind_of_order_is_decided_in_this_method": false, "net_moment_μB_per_formula_unit": 1.0, "magnetisation_T": 0.03, "site_moments_μB": {"Pa": 0.93}, "with_spin_orbit": {"sizes_of_spin_moments_μB": {"Pa": 0.86}, "net_spin_moment_μB_per_formula_unit": 0.93}, "without_it_on_the_same_k_points": {"sizes_of_spin_moments_μB": {"Pa": 0.93}, "net_spin_moment_μB_per_formula_unit": 1.0}}, "structure": {"cell": {"a": 8.037, "c": 21.002}, "sites": [["Rb", "3a", 0, 0, 0], ["Rb", "3a", 0, 0, 0.4706], ["Hg", "3a", 0, 0, 0.1805], ["Pa", "3a", 0, 0, 0.6706], ["Cl", "9b", 0.02, 0.7469, 0.5948], ["Cl", "9b", 0.0581, 0.3934, 0.4076]], "relaxed_in": "r²SCAN+rVV10", "starting_structure": "a calculated one from the Alexandria database"}, "ground_state": {"method": "r²SCAN+rVV10", "program": "dft", "energy_above_hull_meV_per_atom": 100}, "notes_on_the_results": {"notes": ["The magnetic order is undecided, since the lowest states are too close to rank with confidence. One of them has opposed spins and no net moment, and the values are for another. The spins lie 8.0 Å or more apart and hardly couple, so they would be paramagnetic at all but the lowest temperatures.", "This is the lowest state found from five collinear starts. With the full k-points, and relaxed only where that promised a gain, the best other state, in which the share of Pa–Pa pairs that are opposed is none at 8.04 Å and all at 8.40 Å, lies within 0.1 meV per Pa of it."]}}